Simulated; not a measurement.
{"formula": "BaAuGa2Ge", "space_group": "P4mm", "property": "electric field gradients and quadrupole couplings", "method": {"name": "r²SCAN", "program": "dft", "known_error": "These runs use's own PAW data, which differ from the ground state's."}, "notes": ["The gradients are for atoms at rest. Vzz is the tensor's principal value of largest size. A coupling is the size of eQVzz/h, for the isotope's tabulated quadrupole moment Q (Stone, IAEA, INDC(NDS)-0833, 2021). A site's number counts its element's sites in the structure's order.", "Spin–orbit coupling is left out, which can move the gradients at and beside Au. In our tests it moved some heavy elements' by next to nothing, and Bi's in Bi₂Se₃ by over half."], "caution": "Some of these results are doubtful; see the notes after them.", "values": {"sites": {"Ba1": {"Vzz_1e21_V_per_m2": 5.05, "asymmetry": 0.0, "isotope": "137Ba", "quadrupole_coupling_size_MHz": 28.8, "highest_NQR_line_MHz": 14.4}, "Ba2": {"Vzz_1e21_V_per_m2": 4.22, "asymmetry": 0.0, "isotope": "137Ba", "quadrupole_coupling_size_MHz": 24.1, "highest_NQR_line_MHz": 12.0}, "Au1": {"Vzz_1e21_V_per_m2": -3.24, "asymmetry": 0.0, "Vzz_axis": "along c (towards a neighbouring Ga)", "isotope": "197Au", "quadrupole_coupling_size_MHz": 42.8, "highest_NQR_line_MHz": 21.4}, "Au2": {"Vzz_1e21_V_per_m2": -5.65, "asymmetry": 0.0, "Vzz_axis": "along c (towards a neighbouring Ga)", "isotope": "197Au", "quadrupole_coupling_size_MHz": 74.8, "highest_NQR_line_MHz": 37.4}, "Ga1": {"Vzz_1e21_V_per_m2": -1.22, "asymmetry": 0.0, "isotope": "69Ga", "quadrupole_coupling_size_MHz": 5.04, "highest_NQR_line_MHz": 2.52}, "Ga2": {"Vzz_1e21_V_per_m2": -3.1, "asymmetry": 0.0, "isotope": "69Ga", "quadrupole_coupling_size_MHz": 12.8, "highest_NQR_line_MHz": 6.4}, "Ga3": {"Vzz_1e21_V_per_m2": -5.42, "asymmetry": 0.59, "isotope": "69Ga", "quadrupole_coupling_size_MHz": 22.4, "highest_NQR_line_MHz": 11.8}, "Ge": {"Vzz_1e21_V_per_m2": -9.6, "asymmetry": 0.07, "isotope": "73Ge", "quadrupole_coupling_size_MHz": 45.5, "highest_NQR_line_MHz": 7.58}}}, "structure": {"cell": {"a": 4.596, "c": 10.744}, "sites": [["Ba", "1a", 0, 0, 0], ["Ba", "1b", 0.5, 0.5, 0.4951], ["Au", "1a", 0, 0, 0.3633], ["Au", "1b", 0.5, 0.5, 0.8693], ["Ga", "1a", 0, 0, 0.61], ["Ga", "1b", 0.5, 0.5, 0.1138], ["Ga", "2c", 0.5, 0, 0.7461], ["Ge", "2c", 0.5, 0, 0.2443]], "relaxed_in": "r²SCAN", "starting_structure": "a calculated one, made by putting other elements into a structure from the Materials Project or the Crystallography Open Database and relaxing it with the learned potential PET-OMat"}, "ground_state": {"method": "r²SCAN", "program": "dft", "energy_above_hull_meV_per_atom": 36, "magnetic_order": "none"}, "notes_on_the_results": {"notes": ["At Au1, a coarser mesh of k-points changes the gradient by 11%.", "At Au2, a coarser mesh of k-points changes the gradient by 9%.", "By Löwdin's projections in the DFT code, Au1's d orbitals hold 9.53 electrons, and dxy + dx²−y² − (dxz + dyz)/2 − dz² is −0.04, with z along the axis of Vzz; Au2's d orbitals hold 9.55 electrons, and dxy + dx²−y² − (dxz + dyz)/2 − dz² is −0.01, with z along the axis of Vzz. These counts move charge from anions to cations, so they compare only between sites with like neighbours, and to about 0.03 electron. A positive imbalance makes Vzz more positive, but uneven p orbitals, which aren't counted, often outweigh it.", "The gradient at Au1 and Au2 is less sure than the known error says. Those of linear gold(I) were 11 to 38% too small, and those of square-planar gold(III) up to 1.9 mm/s off, most of all where the measured one is near zero.", "At Ba1, Ba2, Ga1, Ga2, Ga3 and Ge, a coarser mesh of k-points may change the gradient by up to a quarter, or by 0.04 × 10²¹ V/m² where it is small.", "The remaining notes are on the crystal's structure and ground state.", "The crystal lies 36 meV per atom above another structure of this formula, one built by analogy with a form of BaAuIn₂Ge, in space group I4mm."]}, "run_times": {"this_property": ["r²SCAN single point with electric field gradients (10 atoms, 1,690 k-points): 2.3 min on 4 vCPUs (Intel Xeon).", "r²SCAN single point with electric field gradients on a coarser k-mesh as a check (10 atoms, 784 k-points): 80 s on 4 vCPUs (Intel Xeon).", "r²SCAN single point (10 atoms, 384 k-points): 38 s on 4 vCPUs (AMD EPYC).", "Together these used 17 vCPU-minutes."]}}